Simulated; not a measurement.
{"formula": "PbS", "space_group": "Fm-3m", "property": "the electronic and static permittivities, Born charges and optical vibrations at Γ", "method": {"name": "the dielectric response, starting from the crystal as relaxed in LDA", "program": "our DFT code", "as_run": ["Our DFT code calculated the response to a field and the vibrations at Γ by perturbation theory in LDA, for the relaxed crystal."], "in_general": "Perturbation theory gives the electronic permittivity and, except in most magnets, the Born charges. Where it can't take the ground state's functional, another stands in. Harmonic vibrations give the ions' part. Against measurements, r²SCAN's electronic permittivity was typically 5% off (HSE06's 2%), at worst 31% high or 66% low, and the top frequency 3%. Across 120 crystals, r²SCAN's static permittivity was typically 4% off below 20, and 21% above. Our DFT code gives the electrons' response and force constants. A repeat uses VASP. Our own scripts take slopes where runs give only forces or Berry phases, impose symmetry and sum rules, find the modes, and apply Gonze and Lee's formulas."}, "notes": ["Our DFT code calculated the response to a field and the vibrations at Γ by perturbation theory in LDA, for the relaxed crystal."], "caution": "Some of these results are doubtful; see the notes after them.", "values": {"electronic_permittivity": null, "static_permittivity": null, "refractive_index": null, "birefringence": null, "lowest_optical_vibration_at_Γ_in_cm⁻¹": null, "highest_vibration_at_Γ_without_the_longitudinal_shift_in_cm⁻¹": null, "highest_vibration_at_Γ_with_the_longitudinal_shift_in_cm⁻¹": null}, "structure": {"cell": {"a": 5.843}, "sites": [["Pb", "4a", 0, 0, 0], ["S", "4b", 0.5, 0.5, 0.5]], "relaxed_in": "LDA", "starting_structure": "a measured one from the Crystallography Open Database"}, "notes_on_the_results": {"notes": ["This tool's values are printed only as calculated, and are too unsure to count as results. In LDA the gap is only 0.06 eV, which is under the limit that we set for relying on the response to a field.", "Electronic permittivity ε∞, with the ions held: 27.64. Well below the gap and above the vibrations, the mean gives a refractive index of 5.257. In LDA, whose gaps are usually too narrow, the least direct gap is only 0.06 eV, and spin–orbit coupling is left out, so the index and the figures that follow from it may be far off.", "Born charges in e, as means over directions: Pb +4.41, S −4.41.", "Static permittivity, with the ions free and the cell held: 185. The ions' part comes from the vibration at 66 cm⁻¹, whose kinetic energy is 87% S and 13% Pb.", "Optical vibrations at Γ, without the longitudinal shift, in cm⁻¹: 66* (×3). Those marked * are infrared-active. With the field that a long polar wave brings, the highest frequency in any direction is 171 cm⁻¹."], "on_the_method": {"caveats": ["This tool's values are printed only as calculated, and are too unsure to count as results.", "In LDA, whose gaps are usually too narrow, the least direct gap is only 0.06 eV, and spin–orbit coupling is left out, so the index and the figures that follow from it may be far off."]}}, "run_times": {"this_calculation": ["Our DFT code, LDA DFPT Γ-point phonons, permittivity and Born charges with their ground state (2 atoms, 9×9×9 k-mesh, 12×12×12 non-uniform k-mesh for the field's response in a reduced basis): 14 s on 4 vCPUs (Intel Xeon).", "Our DFT code, LDA DFPT Γ-point phonons with their ground state (2 atoms, 14×14×14 k-mesh): 24 s on 4 vCPUs (Intel Xeon).", "Together these used 2.5 vCPU-minutes."]}}